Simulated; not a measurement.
{"formula": "Ta2PdSe4S2", "space_group": "C2/m", "property": "Bader charges", "method": {"name": "r²SCAN+rVV10, with Bader's analysis of the density", "program": "our DFT code", "known_error": "In our tests on over 100 crystals, our DFT code's and VASP's mean charges of an element differed by 0.01 e in the median, and by about 0.3 e at most, in perchlorates, where our DFT code's match a calculation with all the electrons."}, "notes": ["Sites are numbered by element in the order of the structure's list, and are given only where an element's atoms differ by 0.05 e or more.", "A Bader charge is not an oxidation state: in a salt it's usually smaller, and in an alloy it also counts how the atoms share the space.", "Our own script averages the atoms' charges, and gives any maximum of the density on a bond between two like atoms of a non-metal or metalloid to those atoms.", "Electrons between the atoms, as in an electride, count as an atom's unless the density has a maximum there.", "The values leave out spin–orbit coupling."], "caution": "The crystal's structure or ground state is in some doubt; see the notes after the results.", "values": {"mean_charges_e": {"Pd": 0.2, "Ta": 1.9, "Se": -0.63, "S": -0.75}, "charges_of_unlike_sites_e": {"Se1": -0.56, "Se2": -0.69}, "mean_basin_volumes_Å3": {"Pd": 17.9, "Ta": 12.6, "Se": 26.0, "S": 23.4}}, "structure": {"cell": {"a": 12.446, "b": 3.345, "c": 10.578, "beta": 118.29}, "sites": [["Pd", "2a", 0, 0, 0], ["Ta", "4i", 0.3185, 0, 0.7104], ["Se", "4i", 0.2243, 0, 0.1302], ["Se", "4i", 0.3459, 0, 0.4678], ["S", "4i", 0.0167, 0, 0.2303]], "relaxed_in": "r²SCAN+rVV10", "starting_structure": "a calculated one from the Open Quantum Materials Database"}, "ground_state": {"method": "r²SCAN+rVV10", "program": "our DFT code", "energy_above_hull_meV_per_atom": 19, "magnetic_order": "none"}, "notes_on_the_results": {"notes": ["The remaining notes are on the crystal's structure and ground state.", "The crystal lies 19 meV per atom above another structure of this formula, one from OQMD in space group C2/m too but with its atoms arranged differently."]}, "run_times": {"this_property": ["Our DFT code, r²SCAN+rVV10 single point with Bader charges (9 atoms, 480 k-points): 17 s on 16 vCPUs (Intel Xeon)."]}}